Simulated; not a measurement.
{"formula": "Zn(IO3)2·2H2O", "space_group": "P-1", "property": "band gap under pressure", "method": {"name": "r²SCAN+rVV10, from cells of slightly less and more volume with the shape and atoms relaxed, at 0 K", "program": "dft", "known_error": "In our tests of r²SCAN on nine mostly stiff crystals without moments, the gap's dE/d ln V was on average 1.0 eV from the measured one and its dE/dP 7 meV per GPa, though a soft crystal's error per GPa can be many times that."}, "notes": ["Its molecules, chains or layers are only weakly bound to one another, so the modulus, and any slope per GPa, is rough.", "The slopes leave out spin–orbit coupling, which can change them.", "The remaining notes are on the crystal's structure and ground state.", "The gap in r²SCAN+rVV10 is typically 20 to 30% too narrow, by our tests."], "values": {"gap_slope_with_pressure_meV_per_GPa": -53.5, "gap_slope_with_log_volume_eV": 1.84, "least_direct_gap_slope_with_log_volume_eV": 1.04, "hydrostatic_bulk_modulus_GPa": 34.3}, "structure": {"cell": {"a": 4.785, "b": 6.584, "c": 10.859, "alpha": 99.3, "beta": 90.8, "gamma": 93.54}, "sites": [["Zn", "1a", 0, 0, 0], ["Zn", "1b", 0, 0, 0.5], ["H", "2i", 0.2342, 0.3749, 0.0192], ["H", "2i", 0.3057, 0.3483, 0.5516], ["H", "2i", 0.4628, 0.2287, 0.0455], ["H", "2i", 0.4575, 0.2042, 0.4439], ["I", "2i", 0.0987, 0.7038, 0.7284], ["I", "2i", 0.3694, 0.7767, 0.2278], ["O", "2i", 0.1476, 0.5664, 0.142], ["O", "2i", 0.2011, 0.7889, 0.3771], ["O", "2i", 0.2048, 0.9875, 0.1689], ["O", "2i", 0.2357, 0.8002, 0.8858], ["O", "2i", 0.2571, 0.9039, 0.6453], ["O", "2i", 0.2737, 0.2396, 0.4774], ["O", "2i", 0.309, 0.2415, 0.9856], ["O", "2i", 0.3571, 0.5184, 0.6825]], "relaxed_in": "r²SCAN+rVV10", "starting_structure": "a calculated one from the Materials Project"}, "ground_state": {"method": "r²SCAN+rVV10", "program": "dft", "energy_above_hull_meV_per_atom": 0, "band_gap_eV": 3.72, "band_gap_with_spin_orbit_eV": 3.69, "magnetic_order": "none"}, "notes_on_the_results": {"notes": ["With 2% less and more volume (steps of 0.02 in ln V), and the shape and atoms relaxed, the pressure changes by +0.73 and −0.65 GPa, which is a bulk modulus of 34.3 GPa. Each 1% of volume changes a by 0.44%, b by 0.42% and c by 0.15%, and the angles too.", "The r²SCAN+rVV10 gap changes by −37 meV when squeezed and by +36 meV when stretched, so dE/d ln V is 1.84 eV and dE/dP is −53.5 meV per GPa.", "The least direct gap changes by −21 meV when squeezed and by +21 meV when stretched, so its dE/d ln V is 1.04 eV and its dE/dP is −30.4 meV per GPa."]}, "run_times": {"this_property": ["r²SCAN+rVV10 relaxation in a fixed cell, 9 runs (30 atoms, 120 k-points): from 20 s (1 step) to 57 s (7 steps) on 16 vCPUs (AMD EPYC), summing to 6.6 min.", "r²SCAN+rVV10 single point with band energies, 3 runs (30 atoms, 32 k-points, bands at 63 k-points): 13 to 16 s each on 16 vCPUs (AMD EPYC), summing to 43 s.", "Together these used 2.0 vCPU-hours."]}}